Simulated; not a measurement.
{"material": "amorphous In₁₉Te₈₁", "family": "infrared chalcogenide glasses", "design": {"base": "Te", "second": "In", "second_percent": 19, "third": null, "third_percent": 0, "fourth": null, "fourth_percent": 0}, "nominal_atomic_percent": {"In": 19.0, "Te": 81.0}, "method": "One cell of this glass. A learned potential (a NEP) made a melt of about 100 atoms at 1400 K. The DFT code then cooled it on r²SCAN+rVV10's own forces, from 1200 to 300 K at 14 K/ps under 0.3 GPa, at Γ, with large-core PAW datasets, a cutoff of 300 eV, a smearing of 0.15 eV, steps of 12 fs and a loose convergence of the electrons. It then relaxed the atoms and the volume at 0 K, with its usual datasets. One cell's values scatter about the glass's. The load was chosen to bring six trial glasses near their measured densities when a learned potential cooled them. So fast a quench leaves more disorder than a real glass has, and the composition may really crystallise or unmix. The DFT code calculated the cells in r²SCAN+rVV10 at Γ, without spin. A cell counts as relaxed if no force is over 0.15 eV/Å. A learned potential proposes how the ions follow a strain or a field, and directions in which it slides are pinned. That can leave one cell's modulus a fifth too high. The moduli are Voigt's averages, an upper bound. Neighbours are counted within 0.4 Å of the sum of their covalent radii but not across four-membered rings, and their means are over the atoms. The mean bond length averages each kind of bond's median. The formation energy is from the elements' crystals, in the same build and at the same cutoff but on their own k-meshes, with no correction. The electrons' responses are plain r²SCAN's. ε∞ and the Born charges are by perturbation theory, on a shifted 2×2×2 mesh. The spectrum is the DFT code's, of independent electrons on a 2×2×2 mesh, with the empty bands raised by HSE06's shift. Tauc's line is fitted where α is 100,000 to 400,000 per cm. The index is at 1550 nm, from that spectrum alone. The index leaves out the defects' absorption, below the Tauc gap or under 0.25 eV in r²SCAN. From that cut up to the foot of the range of Tauc's fit, or to 0.2 eV above the cut if that is higher, ε₂ is capped by a curve of Tauc's form, (1 − cut/E)², which is scaled to meet the spectrum there, so that ε₂ falls to zero with no step. That shape is a choice. The cut, and the share of ε₂ that the cap keeps, are the whole glass's. A nearly gapless cell's index can be a fifth from the others'. In plain r²SCAN this cell's gap is 0.75 eV at Γ, but 0.55 eV on the spectrum's mesh, so a gap at Γ overstates its band gap.", "check_against_measurements": "None of these values has been checked against measurements.", "atoms_in_the_cell": {"In": 20, "Te": 83}, "density_g_per_cm3": 5.699, "youngs_modulus_gpa": null, "mean_coordination": 2.893, "mean_bond_length_angstrom": 2.851, "formation_energy_ev_per_atom": -0.108, "static_dielectric_constant": 32.025, "refractive_index": 4.029, "tauc_gap_ev": 0.92, "bulk_modulus_gpa": null, "shear_modulus_gpa": null, "electronic_dielectric_constant": 14.449, "hse06_gap_between_levels_at_gamma_ev": 1.074, "failures": [], "structure_relaxed_by_dft": {"cubic_cell_side_angstrom": 15.543, "positions_angstrom": {"In": [[6.673, 11.484, 6.347], [12.306, 4.251, 12.878], [13.118, 15.295, 3.531], [6.145, 11.144, 2.048], [4.427, 3.879, 3.559], [0.463, 3.931, 10.678], [0.817, 11.431, 14.039], [7.336, 7.981, 4.838], [11.225, 6.681, 5.737], [0.875, 13.929, 6.107], [12.033, 0.592, 9.941], [12.187, 9.517, 13.133], [6.365, 0.188, 0.293], [10.281, 11.484, 5.205], [9.508, 15.068, 6.856], [0.002, 2.601, 6.915], [14.455, 7.244, 10.044], [3.912, 3.101, 7.739], [3.139, 9.762, 9.11], [7.777, 15.198, 10.311]], "Te": [[9.096, 11.183, 11.831], [12.965, 3.073, 1.015], [12.769, 9.288, 9.172], [11.154, 14.47, 1.742], [8.55, 10.321, 0.849], [1.58, 10.749, 2.65], [4.725, 11.002, 11.231], [9.659, 5.979, 7.938], [9.658, 4.858, 13.674], [7.287, 13.24, 12.65], [0.718, 10.159, 7.799], [3.367, 12.91, 5.213], [4.912, 15.168, 9.978], [14.592, 4.135, 14.573], [6.011, 6.111, 2.619], [12.61, 4.447, 4.678], [13.043, 8.722, 6.14], [3.352, 5.02, 5.859], [8.808, 9.742, 6.915], [12.344, 12.684, 6.638], [14.833, 5.269, 6.714], [12.697, 7.615, 15.069], [10.883, 10.196, 2.802], [3.858, 0.331, 14.387], [9.42, 2.925, 1.003], [3.621, 7.097, 1.415], [10.744, 8.464, 10.945], [2.19, 4.53, 12.824], [14.226, 12.875, 4.519], [13.448, 0.694, 7.387], [13.199, 4.665, 10.24], [8.582, 4.508, 3.986], [4.82, 1.904, 11.532], [9.677, 7.131, 3.398], [7.397, 5.509, 6.413], [10.228, 13.885, 9.322], [13.322, 5.746, 2.369], [11.04, 11.814, 14.287], [0.55, 12.787, 8.668], [6.64, 2.934, 0.697], [5.209, 0.779, 6.662], [2.662, 12.722, 12.242], [6.738, 9.944, 14.061], [3.734, 6.107, 11.226], [15.417, 7.748, 12.675], [3.949, 12.992, 14.959], [4.34, 10.068, 0.092], [9.361, 0.793, 2.862], [6.013, 1.674, 4.127], [4.952, 7.737, 8.303], [14.959, 1.518, 12.737], [8.142, 13.502, 4.918], [11.396, 1.16, 5.443], [2.401, 8.671, 11.936], [8.977, 1.648, 12.065], [1.066, 8.098, 4.163], [15.005, 1.804, 2.977], [1.166, 6.213, 8.738], [14.911, 13.663, 15.234], [5.624, 3.952, 9.81], [7.858, 1.653, 7.937], [4.385, 12.337, 7.756], [1.41, 1.01, 5.045], [1.654, 1.882, 9.086], [10.035, 2.739, 9.664], [8.651, 14.872, 14.427], [13.921, 8.575, 3.435], [13.04, 13.307, 12.475], [14.739, 15.003, 10.774], [2.088, 1.036, 0.896], [7.777, 6.832, 11.616], [9.954, 7.297, 15.033], [5.223, 13.824, 2.092], [14.456, 10.818, 12.002], [1.34, 5.855, 2.436], [6.444, 7.156, 14.008], [3.072, 3.685, 1.029], [1.022, 13.574, 1.991], [6.846, 8.913, 9.982], [12.009, 1.352, 12.84], [5.276, 9.876, 4.435], [12.947, 11.897, 0.935], [0.649, 9.381, 0.388]]}}, "notes_on_the_results": {"why_null": "Values of youngs_modulus_gpa, bulk_modulus_gpa and shear_modulus_gpa that aren't known to be sound are left out."}, "run_times": ["melt and quench on a learned NEP in LAMMPS, and an anneal on PET-MAD-S 1.6, of which only 4 hot melts are used here, 6 runs (97 to 104 atoms): 622 to 675 s each on 4 vCPUs (AMD EPYC).", "r²SCAN+rVV10 dynamics in the DFT code, for one of a quench's four stages, 16 runs (97 to 104 atoms): 151 to 252 s each on one H100.", "r²SCAN+rVV10 relaxation, 4 runs (97 to 104 atoms): 129 to 179 s each on 8 vCPUs (AMD EPYC, Intel Xeon).", "r²SCAN optical spectrum and HSE06 levels in the DFT code, 4 runs (97 to 104 atoms): 181 to 542 s each on 16 vCPUs (AMD EPYC, Intel Xeon).", "r²SCAN+rVV10 elastic constants in the DFT code, with the ions' moves proposed by the learned potential PET-MAD-S 1.6, 4 runs (97 to 104 atoms): 261 to 750 s each on 16 vCPUs (AMD EPYC, Intel Xeon).", "r²SCAN response to a field in the DFT code, 4 runs (97 to 104 atoms): 24 to 42 s each on one H100.", "r²SCAN+rVV10 force constants in the DFT code, along moves proposed by the learned potential PET-MAD-S 1.6, 4 runs (97 to 104 atoms): 169 to 301 s each on 16 vCPUs (AMD EPYC, Intel Xeon)."]}